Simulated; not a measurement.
{"formula": "MgGa2O4", "space_group": "Fd-3m", "property": "Seebeck coefficient against doping and temperature", "of": {"carriers": "electrons"}, "method": {"name": "Boltzmann equation at a constant relaxation time, on r²SCAN's bands with spin–orbit coupling", "program": "The DFT code and BoltzTraP2 26.3.1", "known_error": "In our only tests with gaps over 1 eV in r²SCAN, on three oxides and TiCoSb, whose gaps reach 2.2 eV, it fell short of all 14 measured coefficients, typically by a third."}, "notes": ["BoltzTraP2 interpolated the bands from 87 k-points that symmetry leaves distinct, and misses further points near the edges by about 3 meV.", "Each mass is that of one parabolic band with as many electrons and the same conductivity or Seebeck coefficient.", "While one sign of carrier conducts, the coefficient depends on how the relaxation time changes with energy, and not on its length. The second set of values has scattering in proportion to the density of states, which in doped crystals missed measurements by more, nearly always falling short, and sometimes had the wrong sign.", "The highest power factor is sought among the dopings of 10¹⁷ to 10²¹ per cm³ that give the coefficient the carriers' own sign, and leave the Fermi level within 0.5 eV of the gap.", "Doping only moves the Fermi level in the static crystal's bands, which is crude at 10²¹ per cm³. Phonon drag and polarons are left out, and whether the crystal can be so doped or so heated isn't calculated.", "The remaining notes are on the crystal's structure and ground state.", "The gap in r²SCAN is typically 20 to 30% too narrow, by our tests."], "caution": "Some of these results are doubtful; see the notes after them.", "values": {"net_doping_per_cm3": [1e+18, 1e+19, 1e+20, 1e+21], "seebeck_coefficient_microvolt_per_K": {"300 K": [-342, -159, -44, null], "600 K": [-432, -240, -84, null], "900 K": [-486, -290, -119, null]}, "seebeck_coefficient_with_scattering_by_density_of_states_microvolt_per_K": {"300 K": [-294, -121, -26, null], "600 K": [-384, -194, -54, null], "900 K": [-436, -242, -80, null]}, "conductivity_over_relaxation_time_1e18_per_ohm_m_s": {"300 K": [0.09, 0.89, 8.3, null], "600 K": [0.087, 0.87, 8.2, null], "900 K": [0.085, 0.85, 8.1, null]}, "fermi_level_above_the_conduction_band_bottom_eV": {"300 K": [-0.04, 0.04, 0.24, null], "600 K": [-0.13, 0.0, 0.23, null], "900 K": [-0.24, -0.05, 0.22, null]}, "conductivity_mass_in_electron_masses": {"300 K": [0.31, 0.32, 0.34, null], "600 K": [0.32, 0.32, 0.34, null], "900 K": [0.33, 0.33, 0.35, null]}, "seebeck_mass_in_electron_masses": {"300 K": [0.31, 0.31, 0.32, null], "600 K": [0.31, 0.31, 0.32, null], "900 K": [0.31, 0.31, 0.32, null]}, "highest_power_factor_over_relaxation_time_1e10_W_per_m_K2_s": {"300 K": 2.3, "600 K": 6.4, "900 K": 12}, "doping_at_that_power_factor_per_cm3": {"300 K": 2e+19, "600 K": 4e+19, "900 K": 8e+19}, "seebeck_coefficient_at_that_power_factor_microvolt_per_K": {"300 K": -131, "600 K": -132, "900 K": -136}, "gap_of_these_bands_eV": 4.1}, "structure": {"origin_choice": 2, "cell": {"a": 8.339}, "sites": [["Mg", "8a", 0.125, 0.125, 0.125], ["Ga", "16d", 0.5, 0.5, 0.5], ["O", "32e", 0.2613, 0.2613, 0.2613]], "relaxed_in": "r²SCAN", "starting_structure": "a calculated one from the Open Quantum Materials Database"}, "ground_state": {"method": "r²SCAN", "program": "dft", "energy_above_hull_meV_per_atom": 20, "magnetic_order": "none"}, "notes_on_the_results": {"notes": ["The bands have a gap of 4.10 eV, against a gap of 4.11 eV without spin–orbit coupling.", "Within 0.3 eV of their bottom, the conduction bands have minima at Γ (one valley).", "A null Seebeck coefficient at one doping is where the Fermi level would lie over 0.5 eV beyond the gap, which wasn't calculated.", "The remaining notes are on the crystal's structure and ground state.", "The crystal lies 20 meV per atom above another structure of this formula, one from OQMD in space group P4_122."]}, "run_times": {"this_property": ["r²SCAN+SOC single point with band energies, 2 runs (14 atoms, 4×4×4 k-mesh): 8 s (bands at 20 k-points) and 13 s (bands at 85 k-points) on 16 vCPUs.", "r²SCAN+SOC single point with band energies (14 atoms, 4×4×4 k-mesh, bands at 10 k-points): 23 s on 4 vCPUs (Intel Xeon).", "BoltzTraP2, band interpolation and Boltzmann transport (14 atoms, 12 bands, 87 irreducible k-points): 8 s on 4 vCPUs (AMD EPYC).", "BoltzTraP2, band interpolation and search for valleys (14 atoms, 12 bands, 87 irreducible k-points): 4 s on 4 vCPUs (AMD EPYC).", "Together these used 7.9 vCPU-minutes."]}}